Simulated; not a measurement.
{"formula": "Si3N4", "space_group": "Fd-3m", "property": "relaxed structure and ground state", "method": {"name": "vdW-DF3-opt2", "program": "VASP 6.6.1", "in_general": "The crystal is relaxed with density functional theory in VASP, a plane-wave PAW code, using vdW-DF3-opt2, a nonlocal van der Waals functional, with spin. DFT starts from a learned potential's guess (PET-MAD or PET-OMat) where that lies near the starting structure, and from the starting structure too where the guess goes far. A few collinear magnetic orders are tried wherever a moment survives, and the relaxation keeps the starting symmetry unless such an order lowers it. All this is at 0 K, for perfectly ordered crystals, without zero-point energy, spin–orbit coupling or a Hubbard U. VASP gives the energies, forces and stresses, and our own optimiser moves the atoms and the cell, with the stress corrected for the finite cutoff."}, "values": {"volume_Å3_per_atom": 8.37, "density_g_per_cm3": 3.98, "formation_energy_eV_per_atom": -1.134, "band_gap_eV": 3.36, "least_direct_gap_eV": 3.4, "magnetic_order": "none"}, "structure": {"origin_choice": 2, "cell": {"a": 7.767}, "sites": [["Si", "8a", 0.125, 0.125, 0.125], ["Si", "16d", 0.5, 0.5, 0.5], ["N", "32e", 0.2575, 0.2575, 0.2575]], "relaxed_in": "vdW-DF3-opt2", "starting_structure": "a calculated one from the Open Quantum Materials Database", "before_relaxation": {"space_group": "Fd-3m", "origin_choice": 2, "cell": {"a": 7.747}, "sites": [["Si", "8a", 0.125, 0.125, 0.125], ["Si", "16d", 0.5, 0.5, 0.5], ["N", "32e", 0.2574, 0.2574, 0.2574]]}}, "notes_on_the_results": {"notes": ["Relaxed Si₃N₄: space group Fd-3m, 14 atoms in the primitive cell, 8.37 Å³ per atom, 3.98 g/cm³", "Neighbours: Si1 has 4 N at 1.78 Å [SiN₄ tetrahedron]. Si2 has 6 N at 1.89 Å [SiN₆ octahedron, angles 86 to 94°]. N has 4 Si (1 at 1.78 and 3 at 1.89 Å). The shortest Si–Si distance is 2.75 Å.", "Formation energy: −1.134 eV per atom, from Si (space group Fd-3m) and N₂ molecules.", "Magnetism: no moments survive from a start with parallel spins.", "Band gap (vdW-DF3-opt2): 3.36 eV, indirect, from a point near k = (0.33, 0.33, 0) to Γ. The least direct gap is 3.40 eV, at Γ. Here k is in the reciprocal axes of the conventional cell."]}, "run_times": {"this_calculation": ["VASP, vdW-DF3-opt2 single point, 2 runs (14 atoms): 17 s (4×4×4 k-mesh, spin-polarised, light settings) and 30 s (6×6×6 k-mesh) on 16 vCPUs (AMD EPYC).", "The learned potential PET-OMat, finite-difference Hessian to precondition DFT's relaxation (14 atoms): 10 s on 4 vCPUs (AMD EPYC).", "VASP, vdW-DF3-opt2 relaxation (14 atoms, 4×4×4 k-mesh, 3 steps): 33 s on 16 vCPUs (AMD EPYC).", "VASP, vdW-DF3-opt2 single point with band energies (14 atoms, 5×5×5 k-mesh, bands at 44 k-points): 26 s on 16 vCPUs (AMD EPYC).", "Together these used 29 vCPU-minutes."]}}